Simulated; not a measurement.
{"formula": "C12H14O4S", "space_group": "P2_1", "property": "electric field gradients and quadrupole couplings", "method": {"name": "r²SCAN+rVV10", "program": "dft", "known_error": "In our tests on 74 crystals, 83 quadrupole couplings of various elements lay typically 10% from the measured ones, and within 25% four times in five, though small ones can be far off."}, "notes": ["The gradients are for atoms at rest. Vzz is the tensor's principal value of largest size. A coupling is the size of eQVzz/h, for the isotope's tabulated quadrupole moment Q (Stone, IAEA, INDC(NDS)-0833, 2021). A site's number counts its element's sites in the structure's order.", "Our tests had no ²H. Where water or a CH₃, NH₃ or NH₄ group turns, a measured coupling is an average, and can be far smaller.", "The remaining notes are on the crystal's structure and ground state.", "In a crystal of molecules, the gap in r²SCAN+rVV10 was typically 35 to 45% narrower than by G₀W₀ in our tests."], "caution": "Some of these results are doubtful; see the notes after them.", "values": {"sites": {"C1": {"Vzz_1e21_V_per_m2": 2.6, "asymmetry": 0.54}, "C2": {"Vzz_1e21_V_per_m2": 5.14, "asymmetry": 0.09}, "C3": {"Vzz_1e21_V_per_m2": 2.88, "asymmetry": 0.14}, "C4": {"Vzz_1e21_V_per_m2": 3.28, "asymmetry": 0.92}, "C5": {"Vzz_1e21_V_per_m2": 2.69, "asymmetry": 0.16}, "C6": {"Vzz_1e21_V_per_m2": 1.75, "asymmetry": 0.7}, "C7": {"Vzz_1e21_V_per_m2": 1.25, "asymmetry": 0.77}, "C8": {"Vzz_1e21_V_per_m2": 2.91, "asymmetry": 0.22}, "C9": {"Vzz_1e21_V_per_m2": 3.07, "asymmetry": 0.06}, "C10": {"Vzz_1e21_V_per_m2": -1.02, "asymmetry": 0.89}, "C11": {"Vzz_1e21_V_per_m2": 2.92, "asymmetry": 0.12}, "C12": {"Vzz_1e21_V_per_m2": 2.33, "asymmetry": 0.45}, "H1": {"Vzz_1e21_V_per_m2": 2.66, "asymmetry": 0.02, "isotope": "2H", "quadrupole_coupling_size_MHz": 0.184, "highest_NQR_line_MHz": 0.138}, "H2": {"Vzz_1e21_V_per_m2": 2.85, "asymmetry": 0.09, "isotope": "2H", "quadrupole_coupling_size_MHz": 0.197, "highest_NQR_line_MHz": 0.152}, "H3": {"Vzz_1e21_V_per_m2": 2.8, "asymmetry": 0.08, "isotope": "2H", "quadrupole_coupling_size_MHz": 0.193, "highest_NQR_line_MHz": 0.149}, "H4": {"Vzz_1e21_V_per_m2": 2.75, "asymmetry": 0.09, "isotope": "2H", "quadrupole_coupling_size_MHz": 0.19, "highest_NQR_line_MHz": 0.147}, "H5": {"Vzz_1e21_V_per_m2": 2.75, "asymmetry": 0.09, "isotope": "2H", "quadrupole_coupling_size_MHz": 0.19, "highest_NQR_line_MHz": 0.146}, "H6": {"Vzz_1e21_V_per_m2": 2.79, "asymmetry": 0.07, "isotope": "2H", "quadrupole_coupling_size_MHz": 0.193, "highest_NQR_line_MHz": 0.148}, "H7": {"Vzz_1e21_V_per_m2": 2.9, "asymmetry": 0.06, "isotope": "2H", "quadrupole_coupling_size_MHz": 0.201, "highest_NQR_line_MHz": 0.153}, "H8": {"Vzz_1e21_V_per_m2": 2.67, "asymmetry": 0.03, "isotope": "2H", "quadrupole_coupling_size_MHz": 0.184, "highest_NQR_line_MHz": 0.14}, "H9": {"Vzz_1e21_V_per_m2": 2.74, "asymmetry": 0.01, "isotope": "2H", "quadrupole_coupling_size_MHz": 0.189, "highest_NQR_line_MHz": 0.143}, "H10": {"Vzz_1e21_V_per_m2": 2.68, "asymmetry": 0.03, "isotope": "2H", "quadrupole_coupling_size_MHz": 0.185, "highest_NQR_line_MHz": 0.14}, "H11": {"Vzz_1e21_V_per_m2": 2.62, "asymmetry": 0.03, "isotope": "2H", "quadrupole_coupling_size_MHz": 0.181, "highest_NQR_line_MHz": 0.137}, "H12": {"Vzz_1e21_V_per_m2": 2.72, "asymmetry": 0.01, "isotope": "2H", "quadrupole_coupling_size_MHz": 0.188, "highest_NQR_line_MHz": 0.142}, "H13": {"Vzz_1e21_V_per_m2": 2.87, "asymmetry": 0.07, "isotope": "2H", "quadrupole_coupling_size_MHz": 0.199, "highest_NQR_line_MHz": 0.152}, "H14": {"Vzz_1e21_V_per_m2": 2.83, "asymmetry": 0.07, "isotope": "2H", "quadrupole_coupling_size_MHz": 0.196, "highest_NQR_line_MHz": 0.15}, "O1": {"Vzz_1e21_V_per_m2": 15.2, "asymmetry": 0.32, "Vzz_axis": "at 33° to its shortest bond (to C)", "isotope": "17O", "quadrupole_coupling_size_MHz": 9.41, "highest_NQR_line_MHz": 2.77}, "O2": {"Vzz_1e21_V_per_m2": -14.4, "asymmetry": 0.03, "Vzz_axis": "at 90° to its shortest bond (to C)", "isotope": "17O", "quadrupole_coupling_size_MHz": 8.94, "highest_NQR_line_MHz": 2.68}, "O3": {"Vzz_1e21_V_per_m2": 12.1, "asymmetry": 0.1, "Vzz_axis": "towards a neighbouring S", "isotope": "17O", "quadrupole_coupling_size_MHz": 7.48, "highest_NQR_line_MHz": 2.24}, "O4": {"Vzz_1e21_V_per_m2": 11.8, "asymmetry": 0.11, "Vzz_axis": "towards a neighbouring S", "isotope": "17O", "quadrupole_coupling_size_MHz": 7.31, "highest_NQR_line_MHz": 2.19}, "S": {"Vzz_1e21_V_per_m2": -1.96, "asymmetry": 0.37, "isotope": "33S", "quadrupole_coupling_size_MHz": 3.28, "highest_NQR_line_MHz": 1.68}}}, "structure": {"cell": {"a": 6.564, "b": 9.833, "c": 9.473, "beta": 109.78}, "sites": [["C", "2a", 0.0067, -0.0012, 0.2672], ["C", "2a", 0.0163, 1, 0.6925], ["C", "2a", 0.0165, 0.8687, 0.3273], ["C", "2a", 0.1234, 0.519, 0.1108], ["C", "2a", 0.1763, 0.0894, 0.3329], ["C", "2a", 0.144, 0.6123, 0.9901], ["C", "2a", 0.1916, 0.5388, 0.8619], ["C", "2a", 0.1942, 0.8282, 0.4484], ["C", "2a", 0.3532, 0.0492, 0.4552], ["C", "2a", 0.3496, 0.6273, 0.8129], ["C", "2a", 0.3637, 0.9181, 0.5126], ["C", "2a", 0.4751, 0.1722, 0.0441], ["H", "2a", 0.0058, 0.6812, 0.9524], ["H", "2a", 0.1165, 0.2988, 0.7216], ["H", "2a", 0.104, 0.9072, 0.7381], ["H", "2a", 0.1115, 0.0634, 0.6444], ["H", "2a", 0.1407, 0.475, 0.3902], ["H", "2a", 0.1714, 0.1922, 0.2895], ["H", "2a", 0.199, 0.7261, 0.4925], ["H", "2a", 0.2796, 0.4462, 0.9106], ["H", "2a", 0.2659, 0.7151, 0.7482], ["H", "2a", 0.375, 0.0867, -0.0126], ["H", "2a", 0.376, 0.2571, 0.0568], ["H", "2a", 0.4185, 0.5678, 0.7427], ["H", "2a", 0.4807, 0.1215, 0.5082], ["H", "2a", 0.501, 0.8877, 0.609], ["O", "2a", 0.0115, 0.5786, 0.1868], ["O", "2a", 0.2029, 0.4066, 0.1381], ["O", "2a", 0.3014, 0.865, 0.0317], ["O", "2a", 0.4901, 0.6962, 0.2285], ["S", "2a", 0.3771, 0.7273, 0.0726]], "relaxed_in": "r²SCAN+rVV10", "starting_structure": "a measured one from the Crystallography Open Database"}, "ground_state": {"method": "r²SCAN+rVV10", "program": "dft", "energy_above_hull_meV_per_atom": 191, "magnetic_order": "none"}, "notes_on_the_results": {"notes": ["By Löwdin's projections, O1's p orbital along the axis of Vzz holds 1.27 electrons, and the two across it 1.70 each on average; O2's p orbital along the axis of Vzz holds 1.81 electrons, and the two across it 1.48 each on average; O3's p orbital along the axis of Vzz holds 1.45 electrons, and the two across it 1.76 each on average. These counts move charge from anions to cations, so they compare only between sites with like neighbours, and to about 0.03 electron. In our tests such counts followed large changes of a gradient, but not always those of about 10%.", "Where the asymmetry is near 1, Vzz's sign and axis say little.", "The remaining notes are on the crystal's structure and ground state.", "Its volume ends 6% smaller than in the measured structure from which it began. The calculation leaves out thermal and zero-point expansion."]}, "run_times": {"this_property": ["r²SCAN+rVV10 single point with electric field gradients (62 atoms, 72 k-points): 28 s on 16 vCPUs (Intel Xeon).", "r²SCAN+rVV10 single point (62 atoms, 72 k-points): 58 s on 16 vCPUs (Intel Xeon).", "Together these used 23 vCPU-minutes."]}}